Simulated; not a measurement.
{"material": "GaN with Mg on 4.17% of the cation sites and Ti on 4.17% of the cation sites, stress-free", "wanted": "its permittivity, stiffness and piezoelectric constants", "series": ["Wurtzites with 2 Mg on cation sites and 2 Ti on cation sites, in a cell of 48 formula units, stress-free: the host changes", "GaN with 2 X on cation sites and 2 Ti on cation sites, in a cell of 48 formula units, stress-free: the element X changes", "GaN with 2 Mg on cation sites and 2 X on cation sites, in a cell of 48 formula units, stress-free: the element X changes", "GaN with n Mg on cation sites and n Ti on cation sites, in a cell of 48 formula units, stress-free: the number n changes"], "method": "Plane-wave PAW DFT in our DFT code, at 0 K, in a neutral periodic cell of 48 formula units, Ga44Mg2Ti2N48, with a smooth cutoff centred at 570 eV (510 in HSE06). Structures were searched with the learned potential PET-MAD, and relaxed on the forces of r²SCAN+rVV10. The cations are in one fixed quasi-random arrangement. The cell's a and c are relaxed, and it keeps its hexagonal shape. Values in r²SCAN, PBEsol, LDA and HSE06 are each relaxed again in that functional, on its own lattice. Gaps are between the last filled and the first empty level on four k-points that include Γ, after a search for lower electronic states. Optical permittivities and Born charges are by perturbation theory, on k-points that our DFT code refines. The ions' harmonic response, the stiffness and the Berry phases are by finite differences on a shifted 2×2×2 k-mesh, and in HSE06 on those four points.", "definitions": "Permittivities are relative and at fixed strain, stiffnesses are at fixed field, and piezoelectric constants are the proper ones. All are those of one domain, with no part from moving walls, hopping defects or a change of phase. Axis 3 is c, from a cation to the anion that it bonds along c, and the tensors are averaged about it. d33f = e33/C33 and e31f = e31 − e33·C13/C33 are a clamped film's, kt² = e33²/(e33² + ε₀·ε33·C33), and the sound speed is the longitudinal one at open circuit. The effective polar frequency is that at which one vibration with all the Born charges' strength would give the ions' part of the permittivity. The shifts are means along axis 3, for a field or a strain along it, and linearity is tested only there. Coordinations are Hoppe's effective ones.", "known_errors": ["Mean errors of r²SCAN+rVV10 against measurements at room temperature, with marks that were set beforehand: undoped wurtzites' stiffness, 5% on 15 values (mark 10%); undoped wurtzites' piezoelectric constants, 17% on 6 values (mark 20%); undoped wurtzites' static permittivity, 8% on 5 values (mark 15%); d33 in wurtzite alloys other than AlScN, 57% on 4 values (mark 30%), which misses; their gain in d33, 37% on 6 changes with doping (mark 50%); wurtzites' optical permittivity, 12% on 11 values (mark 10%) and 37% on 5 changes with doping (mark 50%), which misses.", "For GaN alone, the sizes were off by these amounts: static permittivity +0 to +1% (2 values); stiffness −2 to +5% (5 values); optical permittivity +1% (1 value).", "Most alloys' measured values are films' or resonators', and laboratories differ by up to about half, so that error may not all be the method's. Strained films, GaN's piezoelectric constants and hosts other than AlN, GaN and ZnO weren't checked against measurements.", "Against denser k-meshes, in three alloys, the semilocal permittivities, stiffnesses and e33 moved by 0.2% at most, and the shears' e by under 2%.", "In 8 polar cells VASP, along our DFT code's patterns of shifts, differed on average by 12.6% in the ions' part of ε33, 1.2% in e33 and 0.3% in C33.", "In 12 nitride alloys, the standard deviation between two or three quasi-random arrangements was 0 to 8% in e33, 1 to 12% in d33f and 0 to 5% in ε33."], "phases": {"wurtzite": {"static_permittivity_33": {"r²SCAN+rVV10": 11.02, "r²SCAN": 11.11, "PBEsol": 11.72, "LDA": 11.25, "HSE06": 10.77}, "static_permittivity_11": {"r²SCAN+rVV10": 9.84, "r²SCAN": 9.9, "PBEsol": 10.44, "LDA": 10.06, "HSE06": 9.56}, "optical_permittivity_33": {"r²SCAN+rVV10": 5.66, "r²SCAN": 5.65, "PBEsol": 6.17, "LDA": 5.98, "HSE06": 5.32}, "optical_permittivity_11": {"r²SCAN+rVV10": 5.48, "r²SCAN": 5.47, "PBEsol": 5.95, "LDA": 5.78, "HSE06": 5.16}, "e33_C_per_m2": {"r²SCAN+rVV10": 0.85, "r²SCAN": 0.79, "PBEsol": 0.82, "LDA": 0.89, "HSE06": 0.82}, "e31_C_per_m2": {"r²SCAN+rVV10": -0.43, "r²SCAN": -0.39, "PBEsol": -0.42, "LDA": -0.45, "HSE06": -0.4}, "e15_C_per_m2": {"r²SCAN+rVV10": -0.29, "r²SCAN": -0.26, "PBEsol": -0.28, "LDA": -0.3, "HSE06": -0.27}, "d33_pm_per_V": {"r²SCAN+rVV10": 3.1, "r²SCAN": 2.9, "PBEsol": 3.2, "LDA": 3.3, "HSE06": 3.0}, "d31_pm_per_V": {"r²SCAN+rVV10": -1.5, "r²SCAN": -1.4, "PBEsol": -1.6, "LDA": -1.6, "HSE06": -1.4}, "d15_pm_per_V": {"r²SCAN+rVV10": -3.2, "r²SCAN": -2.8, "PBEsol": -3.2, "LDA": -3.4, "HSE06": -2.8}, "d33f_pm_per_V": {"r²SCAN+rVV10": 2.27, "r²SCAN": 2.12, "PBEsol": 2.32, "LDA": 2.34, "HSE06": 2.2}, "e31f_C_per_m2": {"r²SCAN+rVV10": -0.66, "r²SCAN": -0.6, "PBEsol": -0.64, "LDA": -0.7, "HSE06": -0.62}, "thickness_coupling_kt2_percent": {"r²SCAN+rVV10": 1.9, "r²SCAN": 1.7, "PBEsol": 1.8, "LDA": 2.0, "HSE06": 1.9}, "C33_GPa": {"r²SCAN+rVV10": 375, "r²SCAN": 371, "PBEsol": 354, "LDA": 378, "HSE06": 374}, "C11_GPa": {"r²SCAN+rVV10": 348, "r²SCAN": 345, "PBEsol": 328, "LDA": 349, "HSE06": 351}, "C12_GPa": {"r²SCAN+rVV10": 136, "r²SCAN": 132, "PBEsol": 128, "LDA": 139, "HSE06": 133}, "C13_GPa": {"r²SCAN+rVV10": 102, "r²SCAN": 99, "PBEsol": 97, "LDA": 105, "HSE06": 101}, "C44_GPa": {"r²SCAN+rVV10": 92, "r²SCAN": 93, "PBEsol": 86, "LDA": 91, "HSE06": 96}, "sound_speed_along_c_km_per_s": {"r²SCAN+rVV10": 8.06, "r²SCAN": 8.03, "PBEsol": 7.84, "LDA": 8.01, "HSE06": 8.06}, "gap_eV": {"r²SCAN+rVV10": 2.48, "r²SCAN": 2.48, "PBEsol": 2.0, "LDA": 2.23, "HSE06": 3.34}, "lattice_constants_A": {"r²SCAN+rVV10": [3.189, 5.177], "r²SCAN": [3.196, 5.187], "PBEsol": [3.194, 5.187], "LDA": [3.164, 5.142], "HSE06": [3.196, 5.18]}, "what_explains_them_in_r²SCAN+rVV10": {"c_over_a": 1.623, "mean_u": 0.3774, "least_and_most_buckling_of_a_column_A": [0.58, 0.66], "volume_per_cation_site_A3": 22.8, "density_g_per_cm3": 5.895, "by_element": {"Ga": {"coordination": 4.0, "bond_A": 1.945, "bader_charge_e": 1.66, "born_charge_11_33_e": [2.66, 2.79], "shift_against_N_pm_per_MV_per_cm": 0.24, "shift_against_N_pm_per_percent_of_strain": 0.85}, "Mg": {"coordination": 4.0, "bond_A": 2.04, "bader_charge_e": 1.7, "born_charge_11_33_e": [1.87, 2.01], "shift_against_N_pm_per_MV_per_cm": 0.22, "shift_against_N_pm_per_percent_of_strain": 1.37}, "Ti": {"coordination": 4.0, "bond_A": 1.926, "bader_charge_e": 2.05, "born_charge_11_33_e": [3.27, 3.75], "shift_against_N_pm_per_MV_per_cm": 0.21, "shift_against_N_pm_per_percent_of_strain": 1.38}, "N": {"coordination": 4.0, "bond_A": 1.947, "bader_charge_e": -1.68, "born_charge_11_33_e": [-2.65, -2.8]}}, "effective_polar_frequency_11_33_per_cm": [552, 526], "ions'_part_of_the_permittivity_33": {"linear": 5.36, "between fields of ±1 MV/cm": 5.36}, "with_the_ions_clamped": {"e33_C_per_m2": -0.89, "C33_GPa": 448}, "ions'_part_of_e33_C_per_m2": {"linear": 1.74, "between strains of ±0.5%": 1.74}}}}, "changes": {"from": "GaN, stress-free", "the wurtzite phase's static permittivity along c": {"r²SCAN+rVV10": 0.48, "r²SCAN": 0.48, "PBEsol": 0.53, "LDA": 0.55, "HSE06": 0.49, "methods_agree_on_the_sign": "yes"}, "the wurtzite phase's e33, in C/m²": {"r²SCAN+rVV10": 0.06, "r²SCAN": 0.06, "PBEsol": 0.07, "LDA": 0.08, "HSE06": 0.05, "methods_agree_on_the_sign": "yes"}, "the wurtzite phase's d33 with its plane clamped, in pm/V": {"r²SCAN+rVV10": 0.31, "r²SCAN": 0.3, "PBEsol": 0.36, "LDA": 0.36, "HSE06": 0.28, "methods_agree_on_the_sign": "yes"}, "the wurtzite phase's thickness coupling kt², in %": {"r²SCAN+rVV10": 0.3, "r²SCAN": 0.3, "PBEsol": 0.3, "LDA": 0.3, "HSE06": 0.3, "methods_agree_on_the_sign": "yes"}, "the wurtzite phase's C33, in GPa": {"r²SCAN+rVV10": -29, "r²SCAN": -28, "PBEsol": -28, "LDA": -31, "HSE06": -27, "methods_agree_on_the_sign": "yes"}}, "r²SCAN+rVV10_structure_of_the_wurtzite_phase": {"cell_A": [[9.567, 0.0, 0.0], [0.0, 11.047, 0.0], [0.0, 0.0, 10.354]], "fractional_positions": {"Ga": "0.0002 0.0005 0.0000; 0.1671 0.2498 0.9990; 0.0004 0.1666 0.2503; 0.1653 0.4153 0.2484; 0.0012 0.9994 0.5002; 0.1678 0.2477 0.5007; 0.0001 0.1669 0.7498; 0.1652 0.4158 0.7497; 0.0000 0.4996 0.9992; 0.1663 0.7502 0.9993; 0.0023 0.6656 0.2514; 0.1657 0.9169 0.2515; 0.9970 0.4999 0.5026; 0.1629 0.7530 0.5014; 0.9998 0.6664 0.7499; 0.1673 0.9181 0.7513; 0.3331 0.0003 0.9998; 0.5001 0.2509 0.9997; 0.3330 0.1674 0.2510; 0.4989 0.4141 0.2495; 0.4990 0.2459 0.5021; 0.3351 0.1639 0.7501; 0.3346 0.4992 0.0005; 0.4995 0.7502 0.9967; 0.3308 0.6670 0.2491; 0.5005 0.9194 0.2519; 0.5013 0.7537 0.5012; 0.3320 0.6688 0.7489; 0.4987 0.9181 0.7503; 0.6668 0.0004 0.9996; 0.8330 0.2492 0.9992; 0.6669 0.1665 0.2505; 0.8359 0.4142 0.2507; 0.6664 0.9992 0.5007; 0.8332 0.2483 0.5012; 0.6651 0.1657 0.7491; 0.8324 0.4168 0.7500; 0.6655 0.4985 0.9974; 0.8343 0.7509 0.9975; 0.8340 0.9201 0.2517; 0.6706 0.4989 0.5029; 0.8355 0.7524 0.5008; 0.6684 0.6664 0.7493; 0.8341 0.9177 0.7499", "Mg": "0.3329 0.0005 0.4995; 0.5007 0.4156 0.7485", "Ti": "0.3317 0.5008 0.4977; 0.6671 0.6669 0.2481", "N": "0.9996 0.0005 0.1880; 0.1658 0.2503 0.1875; 0.0001 0.1669 0.4386; 0.1649 0.4183 0.4387; 0.0001 0.0007 0.6891; 0.1670 0.2500 0.6891; 0.0001 0.1669 0.9385; 0.1672 0.4173 0.9384; 0.9998 0.5001 0.1884; 0.1662 0.7494 0.1880; 0.9987 0.6649 0.4391; 0.1591 0.9129 0.4358; 0.9998 0.4996 0.6898; 0.1650 0.7509 0.6895; 0.9997 0.6664 0.9390; 0.1657 0.9162 0.9408; 0.3332 0.9996 0.1891; 0.5011 0.2494 0.1892; 0.3326 0.1748 0.4350; 0.5010 0.4185 0.4402; 0.3323 0.9981 0.6965; 0.4999 0.2424 0.6866; 0.3335 0.1671 0.9403; 0.4997 0.4172 0.9461; 0.3326 0.5002 0.1915; 0.5005 0.7485 0.1886; 0.3330 0.6674 0.4390; 0.5075 0.9132 0.4359; 0.3246 0.5048 0.6790; 0.5008 0.7495 0.6889; 0.3330 0.6662 0.9382; 0.5008 0.9161 0.9404; 0.6674 0.0001 0.1878; 0.8334 0.2497 0.1882; 0.6675 0.1662 0.4382; 0.8340 0.4150 0.4380; 0.6677 0.9982 0.6893; 0.8332 0.2499 0.6892; 0.6667 0.1664 0.9386; 0.8334 0.4165 0.9396; 0.6678 0.5013 0.1912; 0.8332 0.7500 0.1895; 0.6680 0.6660 0.4338; 0.8337 0.9173 0.4389; 0.6743 0.5044 0.6864; 0.8344 0.7514 0.6885; 0.6674 0.6667 0.9399; 0.8337 0.9167 0.9390"}}, "run_times": ["one phase's search with PET-MAD, and its r²SCAN+rVV10 relaxations in our DFT code, 2 runs (96 atoms): 147 to 206 s each on 4 vCPUs (AMD EPYC).", "r²SCAN+rVV10 relaxations and responses to fields and strains, for 1 phase, in our DFT code (96 atoms): 115 s on one H200.", "the phases relaxed again in r²SCAN, in our DFT code, with steps from PET-MAD (96 atoms): 71 s on 8 vCPUs (AMD EPYC).", "r²SCAN relaxations and responses to fields and strains, for 1 phase, in our DFT code (96 atoms): 82 s on one H100.", "the phases relaxed again in PBEsol, in our DFT code, with steps from PET-MAD (96 atoms): 56 s on 8 vCPUs (AMD EPYC).", "PBEsol relaxations and responses to fields and strains, for 1 phase, in our DFT code (96 atoms): 61 s on one H200.", "the phases relaxed again in LDA, in our DFT code, with steps from PET-MAD (96 atoms): 51 s on 8 vCPUs (AMD EPYC).", "LDA relaxations and responses to fields and strains, for 1 phase, in our DFT code (96 atoms): 53 s on one H200.", "HSE06 relaxations and responses to fields and strains, for 1 phase, in our DFT code (96 atoms): 191 s on one H200."]}